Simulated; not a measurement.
{"formula": "ScIr2Ga2", "space_group": "P4/mbm", "property": "orbital make-up of the electronic states", "method": {"name": "r²SCAN, with Löwdin's projections of the states", "program": "our DFT code", "known_error": "In our tests on 61 crystals, our DFT code and VASP agreed within 0.05 eV on a centre and 1 point on a share nine times in ten, but another choice of orbitals often changes a share by 10 to 60% of itself, and typically moves a centre by 0.1 eV, or by 0.3 for an early metal's d and 0.7 for a metal's p."}, "notes": ["Our DFT code projects the states on free atoms' orbitals, made orthogonal by Löwdin's method, and our own script averages over energy, so counts and shares are approximate.", "A shell's centre is the mean energy of the middle 80% of its filled states, over all its element's atoms, and its marks are the means around their 10% and 90% points. Its count includes its share of the bonds, so a formally empty shell has one too.", "Energies are from the Fermi level, and states are counted down to −12 eV, or −17 for Sc 3d, Ga 4s and Ga 4p. A shell may have gaps between its marks, so its centre is a mean and needn't be a level. Weight in a distant band can pull a mark far out, and the centre too.", "Densities of states are of both spins, and are converged to about 5%, except beside narrow peaks and in dips. Those at the Fermi level are averaged over about 0.1 eV, so beside a steep edge they take in its tail.", "The rest of the states lies in shells that aren't named, such as most elements' outer s, or in no orbital, as between the atoms. Most metals' empty p shells aren't projected on, so their neighbours' counts and shares take in part of that weight.", "The d shell of Sc is wide enough to take in part of the neighbours' states, so its weight in the filled states and at the Fermi level can be too high.", "These states are calculated without spin–orbit coupling, which would split Ir 5d."], "caution": "The crystal's structure or ground state is in some doubt; see the notes after the results.", "structure": {"cell": {"a": 7.342, "c": 2.857}, "sites": [["Sc", "2a", 0, 0, 0], ["Ir", "4h", 0.1736, 0.6736, 0.5], ["Ga", "4g", 0.375, 0.875, 0]], "relaxed_in": "r²SCAN", "starting_structure": "a calculated one from the Alexandria database"}, "values": {"filled_shells": {"Sc 3d": {"electrons_per_atom": 1.8, "centre_eV": -2.42, "lower_mark_eV": -5.9, "upper_mark_eV": -0.2}, "Ir 5d": {"electrons_per_atom": 8.1, "centre_eV": -3.14, "lower_mark_eV": -5.5, "upper_mark_eV": -1.4}, "Ga 4s": {"electrons_per_atom": 1.0, "centre_eV": -8.07, "lower_mark_eV": -10.8, "upper_mark_eV": -3.9}, "Ga 4p": {"electrons_per_atom": 2.3, "centre_eV": -4.65, "lower_mark_eV": -8.7, "upper_mark_eV": -1.4}}, "states_at_the_fermi_level_per_eV_per_atom": 0.4, "mean_states_per_eV_per_atom_in_ranges_from_the_fermi_level": {"−1.5 to 0 eV": 0.4, "−0.3 to 0 eV": 0.43, "0 to 0.3 eV": 0.42, "0 to 1.5 eV": 0.57}, "shares_at_the_fermi_level_percent": {"Sc 3d": 37, "Ir 5d": 33, "Ga 4p": 19, "Ga 4s": 2, "the rest": 9}, "states_at_the_fermi_level_per_eV_per_atom_of_its_element": {"Sc 3d": 0.74, "Ir 5d": 0.33, "Ga 4s": 0.017, "Ga 4p": 0.19}}, "ground_state": {"method": "r²SCAN", "program": "our DFT code", "energy_above_hull_meV_per_atom": 106, "magnetic_order": "ferromagnetic", "kind_of_order_is_decided_in_this_method": false}, "notes_on_the_results": {"notes": ["Within 1.5 eV of the Fermi level the density of states, per eV and atom and averaged over about 0.1 eV, is highest (0.71) at +1.10 eV. Within 1.5 eV of the Fermi level it is lowest (0.30) at −0.80 eV.", "The remaining notes are on the crystal's structure and ground state.", "The magnetic order is undecided, since the lowest states are too close to rank with confidence. DFT often gives a metal weak moments that the real one lacks, so this one's may not be real."]}, "run_times": {"this_property": ["Our DFT code, r²SCAN single point with density of states (10 atoms, 300 k-points, 1,863-point k-mesh for the density of states, spin-polarised): 66 s on 16 vCPUs (Intel Xeon)."]}}